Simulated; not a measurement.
{"material": "GaSe-type Ga₂SSe (S–Ga–Ga–Se from the bottom) on GaSe, antiparallel", "series": ["One layer on GaSe, antiparallel, on a common lattice: the upper layer changes", "GaSe-type Ga₂SSe (S–Ga–Ga–Se from the bottom) on one layer, antiparallel, on a common lattice: the lower layer changes"], "method": "Plane-wave PAW DFT in VASP, with static nuclei and a dipole correction, for a free-standing stack. It's relaxed in r²SCAN+rVV10 at 480 eV and 12×12 k-points, and again in each of rev-vdW-DF2, optB86b-vdW and LDA, on that method's own lattice. The layers are strained to one lattice, at which their tensions cancel, so there is no moiré. HSE06-D3(BJ) gives single points on the r²SCAN+rVV10 structures, at 350 eV and 9×9 k-points. Levels are generalised Kohn–Sham ones, on the mesh and the lines of symmetry, or for HSE06 on its mesh and at the main method's edges and valleys. Spin–orbit coupling is left out unless it's named, and starts with spin were tried in r²SCAN+rVV10. Each layer's type of structure is assumed, and it may never have been made in that form. The whole upper layer is shifted along the cell's long diagonal, and at each shift only its mean place in the plane is held. Each stacking keeps its symmetry, which in the hollows is threefold. Barriers and stresses are read from a Fourier series through those energies and slopes. Real bilayers switch by moving their walls, so the barrier gives no coercive field. The FFT grids are set by hand, so that compared runs share them, and VASP warns wherever one is under its accurate size.", "definitions": "In the eclipsed stacking the facing anions lie over each other, and the hollow ones are a third and two thirds of the cell's long diagonal from it. A stacking's letters are its planes' sites from the bottom, with capitals for the anions and a space between layers. Two layers are parallel if the sites run the same way from the first plane of each to its second. The binding energy is against the layers alone on the same lattice, per area of one interface, and a spacing is between the facing planes of atoms. The potential's step is the electrostatic potential in the vacuum above less that below, and so is positive where the dipole points up. An electron's vacuum level is that much higher below than above. The polarisation is the dipole per area, which is ε₀ times the step. The moved electrons are those that cross the middle of a gap as the layers are put together.", "known_errors": ["Against measurements, r²SCAN+rVV10's mean absolute error, as a share of their mean, is 16% for the steps of BN's and four dichalcogenides' parallel stacks of 2 to 6 layers (chiefly Wang et al., arXiv:2108.07659, and Cao et al., arXiv:2407.20303; 14 values, mostly too low; 18% in changes between like cases, with 13 of 16 the right way; mark met); 2.8% for a BN bilayer's steps up to 1.7 GPa (arXiv:2609.30491; 5 values, mostly too high; 13% in changes between like cases, with 10 of 10 the right way; mark met); 6% for the splittings at K between the layers of WSe₂ (2 values; 36% in changes between like cases, with 1 of 1 the right way; mark met); 7% for bilayers' shear modes (10 values, mostly too low; 29% in changes between like cases, with 4 of 4 the right way; mark met); 6% for their breathing modes (7 values, mostly too low; 48% in changes between like cases, with 5 of 5 the right way; mark met); 51% for a shear wall's width in WS₂ (Weston et al., arXiv:1911.12664, who don't define it; 1 value, too high; mark missed); 0.3% for hexagonal layers' lattice constants, against their bulk crystals' (11 values, mostly too high; 2.2% in changes between like cases, with 53 of 53 the right way; mark met); 1.6% for the distances between layers' middles, against their bulk crystals' (13 values, mostly too high; 3.4% in changes between like cases, with 67 of 67 the right way; mark met). The marks are our own, and were set beforehand.", "Barriers and binding energies weren't checked against measurements. In an early sample of these bilayers, the bridge's energy differs from the RPA's by 6% (40 cases, and 30% at worst) in r²SCAN+rVV10, and by 77% (40 cases, mostly above, and 124% at worst) in HSE06-D3(BJ). Neither the RPA nor HSE06-D3(BJ) has its own spacings, on which that energy depends steeply.", "The LDA has no long-range dispersion. Its binding energies in an early sample of bilayers differ from r²SCAN+rVV10's by 34% (144 cases, mostly below, and 50% at worst).", "In an early sample, Quantum ESPRESSO differs from VASP by 7% (47 cases, mostly below, and at worst −9.9 against +1.9 mV) in the step, and 11% (56 cases, mostly below, and 18% at worst) in the bridge's energy. Each such percentage is the sum of the differences' sizes over the sum of the values'. A later case can differ by more than the sample's worst.", "A Janus layer's own step differs between the codes through Quantum ESPRESSO's potentials, which were made for PBE. In one MoSSe layer its step is 11% under VASP's with PseudoDojo's and 5% over with SG15's, while harder potentials move VASP's by under 2%.", "Band edges and gaps weren't checked against measurements. These methods' gaps, HSE06's included, are usually under a free layer's quasiparticle gap."], "layers_from_the_bottom": [{"layer": "GaSe", "structure": "of GaSe's type", "r²SCAN+rVV10": {"own_lattice_constant_A": 3.751, "strain_percent": -1.19, "size_of_its_own_step_V": 0.0}}, {"layer": "GaSe-type Ga₂SSe (S–Ga–Ga–Se from the bottom)", "structure": "of GaSe's type", "r²SCAN+rVV10": {"own_lattice_constant_A": 3.664, "strain_percent": 1.15, "size_of_its_own_step_V": 0.219}}], "symmetry": "The two hollow stackings aren't related by symmetry, so they can differ in energy, and their dipoles needn't be opposite.", "lattice_constant_A": {"r²SCAN+rVV10": 3.706, "rev-vdW-DF2": 3.736, "optB86b-vdW": 3.727, "LDA": 3.662}, "binding_energy_in_the_lower_hollow_meV_per_A2": {"r²SCAN+rVV10": 14.89, "LDA": 8.64}, "stackings": {"first hollow": {"sites": "AbbA BaaB", "spacing_A": {"r²SCAN+rVV10": 3.27, "rev-vdW-DF2": 3.195, "optB86b-vdW": 3.197, "LDA": 3.088}, "potential's_step_mV": {"r²SCAN+rVV10": 203.7, "rev-vdW-DF2": 235.5, "optB86b-vdW": 236.7, "LDA": 195.6, "HSE06-D3(BJ)": 202.8}, "upward_force_left_on_the_upper_layer_eV_per_A_per_cell": {"HSE06-D3(BJ)": -0.073}, "electrons_moved_up_1e12_per_cm2": {"r²SCAN+rVV10": [0.4]}, "shear_mode_of_rigid_layers_per_cm": {"r²SCAN+rVV10": 13.4, "rev-vdW-DF2": 13.1, "optB86b-vdW": 13.3, "LDA": 13.8}, "breathing_mode_of_rigid_layers_per_cm": {"r²SCAN+rVV10": 26.2, "rev-vdW-DF2": 26.8, "optB86b-vdW": 26.9, "LDA": 27.1}, "gap_eV": {"r²SCAN+rVV10": 2.04, "rev-vdW-DF2": 1.408, "rev-vdW-DF2 with spin–orbit coupling": 1.381, "optB86b-vdW": 1.489, "LDA": 1.617, "HSE06": 2.506}, "valence_and_conduction_edges_against_the_vacuum_above_eV": {"r²SCAN+rVV10": [-5.694, -3.654], "rev-vdW-DF2": [-5.608, -4.199], "rev-vdW-DF2 with spin–orbit coupling": [-5.575, -4.195], "optB86b-vdW": [-5.578, -4.089], "LDA": [-5.59, -3.974], "HSE06": [-5.961, -3.456]}, "their_places": {"r²SCAN+rVV10": ["0.14 of the way from Γ to K, with 62% and 38% on the layers from the bottom", "M, with 9% and 91% on the layers from the bottom"], "rev-vdW-DF2 with spin–orbit coupling": ["0.14 of the way from Γ to K, with 65% and 35% on the layers from the bottom", "Γ, with 14% and 86% on the layers from the bottom"], "HSE06": ["0.14 of the way from Γ to K, with 63% and 37% on the layers from the bottom", "Γ, with 10% and 90% on the layers from the bottom"]}}, "second hollow": {"sites": "AbbA CbbC", "energy_over_the_first_hollow_meV_per_cell": {"r²SCAN+rVV10": 1.43, "optB86b-vdW": -3.38, "LDA": -0.67, "HSE06-D3(BJ)": -4.57}, "spacing_A": {"r²SCAN+rVV10": 3.22, "rev-vdW-DF2": 3.121, "optB86b-vdW": 3.124, "LDA": 3.005}, "potential's_step_mV": {"r²SCAN+rVV10": 210.1, "rev-vdW-DF2": 238.7, "optB86b-vdW": 240.1, "LDA": 196.6, "HSE06-D3(BJ)": 212.9}, "upward_force_left_on_the_upper_layer_eV_per_A_per_cell": {"HSE06-D3(BJ)": -0.072}, "electrons_moved_up_1e12_per_cm2": {"r²SCAN+rVV10": [0.35]}, "shear_mode_of_rigid_layers_per_cm": {"r²SCAN+rVV10": 14.0, "rev-vdW-DF2": 14.9, "optB86b-vdW": 14.9, "LDA": 15.7}, "breathing_mode_of_rigid_layers_per_cm": {"r²SCAN+rVV10": 24.6, "rev-vdW-DF2": 24.9, "optB86b-vdW": 25.2, "LDA": 24.4}, "gap_eV": {"r²SCAN+rVV10": 2.01, "rev-vdW-DF2": 1.362, "rev-vdW-DF2 with spin–orbit coupling": 1.336, "optB86b-vdW": 1.444, "LDA": 1.569, "HSE06": 2.465}, "valence_and_conduction_edges_against_the_vacuum_above_eV": {"r²SCAN+rVV10": [-5.666, -3.656], "rev-vdW-DF2": [-5.572, -4.21], "rev-vdW-DF2 with spin–orbit coupling": [-5.541, -4.205], "optB86b-vdW": [-5.543, -4.1], "LDA": [-5.544, -3.975], "HSE06": [-5.931, -3.466]}, "their_places": {"r²SCAN+rVV10": ["0.14 of the way from Γ to K, with 62% and 38% on the layers from the bottom", "Γ, with 9% and 91% on the layers from the bottom"], "rev-vdW-DF2 with spin–orbit coupling": ["0.14 of the way from Γ to K, with 64% and 36% on the layers from the bottom", "Γ, with 14% and 86% on the layers from the bottom"], "HSE06": ["0.14 of the way from Γ to K, with 63% and 37% on the layers from the bottom", "Γ, with 10% and 90% on the layers from the bottom"]}}, "bridge": {"sites": "midway between the hollows", "energy_over_the_first_hollow_meV_per_cell": {"r²SCAN+rVV10": 14.57, "LDA": 13.83, "HSE06-D3(BJ)": 17.56}, "spacing_A": {"r²SCAN+rVV10": 3.357, "LDA": 3.189}, "potential's_step_mV": {"r²SCAN+rVV10": 214.9, "LDA": 208.3, "HSE06-D3(BJ)": 215.4}, "upward_force_left_on_the_upper_layer_eV_per_A_per_cell": {"HSE06-D3(BJ)": -0.071}}, "eclipsed": {"sites": "AbbA AccA", "energy_over_the_first_hollow_meV_per_cell": {"r²SCAN+rVV10": 67.11, "optB86b-vdW": 67.79, "LDA": 55.34, "HSE06-D3(BJ)": 97.68}, "spacing_A": {"r²SCAN+rVV10": 3.906, "rev-vdW-DF2": 3.81, "optB86b-vdW": 3.795, "LDA": 3.772}, "potential's_step_mV": {"r²SCAN+rVV10": 236.4, "rev-vdW-DF2": 279.7, "optB86b-vdW": 281.5, "LDA": 238.5, "HSE06-D3(BJ)": 236.4}, "upward_force_left_on_the_upper_layer_eV_per_A_per_cell": {"HSE06-D3(BJ)": -0.069}}}, "sliding_between_the_hollows": {"change_in_the_step_from_the_first_to_the_second_mV": {"r²SCAN+rVV10": 6.5, "rev-vdW-DF2": 3.2, "optB86b-vdW": 3.4, "LDA": 0.9, "HSE06-D3(BJ)": 10.0}, "half_the_change_in_polarisation_pC_per_m": {"r²SCAN+rVV10": 0.029, "rev-vdW-DF2": 0.014, "optB86b-vdW": 0.015, "LDA": 0.004, "HSE06-D3(BJ)": 0.044}, "methods_agree_on_that_change's_sign": "too small to tell in some", "methods_agree_on_the_lower_hollow": "no", "barrier_from_the_lower_hollow_meV_per_cell": {"r²SCAN+rVV10": 14.61, "LDA": 14.55}, "barrier_from_the_lower_hollow_meV_per_A2": {"r²SCAN+rVV10": 1.228, "LDA": 1.253}, "barrier_from_the_higher_hollow_meV_per_cell": {"r²SCAN+rVV10": 13.18, "LDA": 13.88}, "largest_shear_stress_out_of_the_lower_hollow_MPa": {"r²SCAN+rVV10": 278.0, "optB86b-vdW": 317.0, "LDA": 321.0}}, "r²SCAN+rVV10_along_the_long_diagonal": {"shift_from_the_eclipsed_stacking_A": [0.0, 1.07, 2.14, 2.675, 3.21, 3.745, 4.28, 5.35], "energy_meV_per_cell": [67.11, 41.81, 0.0, 7.8, 14.57, 9.39, 1.43, 42.83], "spacing_A": [3.906, 3.621, 3.27, 3.315, 3.357, 3.292, 3.22, 3.62], "potential's_step_mV": [236.4, 226.7, 203.7, 208.0, 214.9, 213.5, 210.1, 228.6]}, "r²SCAN+rVV10_structure_in_the_first_hollow": {"cell_A": [[3.2098, -1.8532, 0.0], [3.2098, 1.8532, 0.0], [0.0, 0.0, 27.0]], "fractional_positions": {"Se": "0.0000 0.0000 0.2648; 0.0000 0.0000 0.4425; 0.3333 0.3333 0.7352", "Ga": "0.3333 0.3333 0.3086; 0.3333 0.3333 0.3987; 0.0000 0.0000 0.6012; 0.0000 0.0000 0.6914", "S": "0.3333 0.3333 0.5636"}}, "run_times": ["r²SCAN+rVV10 relaxation in VASP, 8 runs (4 atoms): 154 to 804 s each on 8 vCPUs (AMD EPYC, Intel Xeon).", "r²SCAN+rVV10 relaxation in VASP, 7 runs (4 to 8 atoms): 359 to 731 s each on 16 vCPUs (AMD EPYC).", "r²SCAN+rVV10 relaxation in VASP, 6 runs (8 atoms): 572 to 1,088 s each on 32 vCPUs (AMD EPYC, Intel Xeon).", "r²SCAN+rVV10 single point and bands in VASP, 2 runs (8 atoms): 269 to 294 s each on 32 vCPUs (AMD EPYC).", "r²SCAN+rVV10 single points in VASP, 2 runs (8 atoms): 1,016 to 1,101 s each on 16 vCPUs (AMD EPYC).", "rev-vdW-DF2 relaxation in VASP, 13 runs (4 to 8 atoms): 55 to 428 s each on 8 vCPUs (AMD EPYC, Intel Xeon).", "rev-vdW-DF2 relaxation in VASP, 5 runs (8 atoms): 349 to 553 s each on 16 vCPUs (AMD EPYC).", "rev-vdW-DF2 single point and bands in VASP, 2 runs (8 atoms): 160 to 174 s each on 16 vCPUs (AMD EPYC).", "rev-vdW-DF2 single point and bands with spin–orbit coupling in VASP, 2 runs (8 atoms): 614 to 622 s each on 32 vCPUs (AMD EPYC).", "rev-vdW-DF2 single points in VASP, 2 runs (8 atoms): 662 to 712 s each on 8 vCPUs (AMD EPYC).", "optB86b-vdW relaxation in VASP, 13 runs (4 to 8 atoms): 110 to 680 s each on 8 vCPUs (AMD EPYC, Intel Xeon).", "optB86b-vdW relaxation in VASP, 5 runs (8 atoms): 340 to 467 s each on 16 vCPUs (AMD EPYC, Intel Xeon).", "optB86b-vdW single point and bands in VASP, 2 runs (8 atoms): 142 to 194 s each on 16 vCPUs (Intel Xeon).", "optB86b-vdW single points in VASP, 2 runs (8 atoms): 847 to 860 s each on 8 vCPUs (AMD EPYC).", "LDA relaxation in VASP, 13 runs (4 to 8 atoms): 32 to 375 s each on 8 vCPUs (AMD EPYC, Intel Xeon).", "LDA relaxation in VASP, 5 runs (8 atoms): 206 to 475 s each on 16 vCPUs (AMD EPYC, Intel Xeon).", "LDA single point and bands in VASP, 2 runs (8 atoms): 147 to 188 s each on 16 vCPUs (AMD EPYC, Intel Xeon).", "LDA single points in VASP, 2 runs (8 atoms): 553 to 584 s each on 8 vCPUs (AMD EPYC).", "HSE06-D3(BJ) single point in VASP, 4 runs (8 atoms): 1,186 to 2,742 s each on 32 vCPUs (AMD EPYC, Intel Xeon).", "r²SCAN+rVV10 single points with spin in VASP, 2 runs (8 atoms): 1,030 to 1,041 s each on 16 vCPUs (AMD EPYC, Intel Xeon).", "r²SCAN+rVV10 single points of the layers, together and alone, in VASP, 2 runs (8 atoms): 375 to 414 s each on 16 vCPUs (Intel Xeon)."]}